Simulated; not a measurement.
{"formula": "TlThF5", "space_group": "P2_1/c", "property": "orbital make-up of the electronic states", "method": {"name": "r²SCAN, with Löwdin's projections of the states", "program": "our DFT code", "known_error": "In our tests on 61 crystals, our DFT code and VASP agreed within 0.05 eV on a centre and 1 point on a share nine times in ten, but another choice of orbitals often changes a share by 10 to 60% of itself, and typically moves a centre by 0.1 eV, or by 0.3 for an early metal's d and 0.7 for a metal's p."}, "notes": ["Our DFT code projects the states on free atoms' orbitals, made orthogonal by Löwdin's method, and our own script averages over energy, so counts and shares are approximate.", "A shell's centre is the mean energy of the middle 80% of its filled states, over all its element's atoms, and its marks are the means around their 10% and 90% points. Its count includes its share of the bonds, so a formally empty shell has one too.", "What a shell has below the lowest energy that is counted, as in the 2s bands of N, O and F, is left out, so its count can be short.", "Energies are from the valence-band top, and states are counted down to −12 eV, or −17 for Tl 6s. A shell may have gaps between its marks, so its centre is a mean and needn't be a level. Weight in a distant band can pull a mark far out, and the centre too.", "The shares of the highest filled and the lowest empty state are means over any states that are degenerate with them. Those within 0.3 eV can differ, since a flatter band nearby can outweigh that state.", "In reality the 5f states of Th are much changed by spin–orbit coupling and by correlation, which are left out, so their figures are only a rough guide.", "The rest of the states lies in shells that aren't named, such as most elements' outer s, or in no orbital, as between the atoms. Most metals' empty p shells aren't projected on, so their neighbours' counts and shares take in part of that weight.", "The d shell of Th is wide enough to take in part of the neighbours' states, so its weight in the filled states can be too high.", "The f shell of Th is empty in the free atom, so its count is mixed in from other states, and its weight in the filled states depends much on the projection.", "r²SCAN puts the empty f levels of Th too low, so their share of the lowest empty states can be too high.", "These states are calculated without spin–orbit coupling, which would split Th 5f, Th 6d and Tl 6p.", "The remaining notes are on the crystal's structure and ground state.", "Without spin–orbit coupling, the gap in r²SCAN of a halide of Tl or Pb is typically about 10% too narrow.", "With spin–orbit coupling a gap in r²SCAN is usually too narrow, so it needn't be nearer the real one than the gap without."], "structure": {"cell": {"a": 8.086, "b": 7.209, "c": 8.951, "beta": 117.8}, "sites": [["Tl", "4e", 0.0781, 0.1306, 0.3475], ["Th", "4e", 0.415, 0.6556, 0.6379], ["F", "4e", 0.1048, 0.683, 0.5025], ["F", "4e", 0.328, 0.1393, 0.2136], ["F", "4e", 0.3349, 0.0786, 0.9271], ["F", "4e", 0.342, 0.5211, 0.1413], ["F", "4e", 0.364, 0.7037, 0.8751]], "relaxed_in": "r²SCAN", "starting_structure": "a calculated one from the Materials Project"}, "values": {"filled_shells": {"Tl 6s": {"electrons_per_atom": 1.9, "centre_eV": -1.49, "lower_mark_eV": -4.2, "upper_mark_eV": -0.1}, "Tl 6p": {"electrons_per_atom": 0.4, "centre_eV": -2.78, "lower_mark_eV": -4.0, "upper_mark_eV": -1.0}, "Th 6d": {"electrons_per_atom": 1.1, "centre_eV": -3.64, "lower_mark_eV": -4.3, "upper_mark_eV": -2.4}, "Th 5f": {"electrons_per_atom": 0.5, "centre_eV": -2.73, "lower_mark_eV": -3.8, "upper_mark_eV": -1.6}, "F 2p": {"electrons_per_atom": 5.5, "centre_eV": -2.52, "lower_mark_eV": -3.9, "upper_mark_eV": -1.5}}, "shares_within_0.3_eV_of_the_valence_band_top_percent": {"Tl 6s": 59, "F 2p": 36, "Tl 6p": 2, "Th 5f": 1, "Th 6d": 1, "the rest": 1}, "shares_within_0.3_eV_of_the_conduction_band_bottom_percent": {"Tl 6p": 83, "F 2p": 5, "Th 5f": 3, "Th 6d": 2, "Tl 6s": 1, "the rest": 6}, "shares_of_the_highest_filled_state_percent": {"Tl 6s": 56, "F 2p": 38, "Tl 6p": 3, "Th 5f": 1, "the rest": 1}, "shares_of_the_lowest_empty_state_percent": {"Tl 6p": 84, "F 2p": 6, "Th 5f": 2, "Th 6d": 2, "the rest": 6}}, "ground_state": {"method": "r²SCAN", "program": "our DFT code", "energy_above_hull_meV_per_atom": 0, "magnetic_order": "none"}, "run_times": {"this_property": ["Our DFT code, r²SCAN single point with density of states (28 atoms, 4×4×4 k-mesh, 448-point k-mesh for the density of states): 86 s on 16 vCPUs (AMD EPYC)."]}}